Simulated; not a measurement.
{"formula": "LaPtAg", "space_group": "Pnma", "property": "electric field gradients and quadrupole couplings", "method": {"name": "r²SCAN", "program": "dft", "known_error": "These runs use's own PAW data, which differ from the ground state's."}, "notes": ["The gradients are for atoms at rest. Vzz is the tensor's principal value of largest size. A coupling is the size of eQVzz/h, for the isotope's tabulated quadrupole moment Q (Stone, IAEA, INDC(NDS)-0833, 2021).", "Spin–orbit coupling is left out, which can move the gradients at and beside Pt. In our tests it moved some heavy elements' by next to nothing, and Bi's in Bi₂Se₃ by over half.", "We haven't compared a gradient at Pt with measurement, so the known error doesn't cover it."], "caution": "Some of these results are doubtful; see the notes after them.", "values": {"sites": {"La": {"Vzz_1e21_V_per_m2": -4.56, "asymmetry": 0.56, "isotope": "139La", "quadrupole_coupling_size_MHz": 22.7, "highest_NQR_line_MHz": 4.71}, "Pt": {"Vzz_1e21_V_per_m2": -26.4, "asymmetry": 0.77, "Vzz_axis": "at 47° to its shortest bond (to Ag)"}, "Ag": {"Vzz_1e21_V_per_m2": -2.39, "asymmetry": 0.13}}}, "structure": {"cell": {"a": 7.363, "b": 4.188, "c": 8.829}, "sites": [["La", "4c", 0.0574, 0.25, 0.1863], ["Pt", "4c", 0.2306, 0.25, 0.8718], ["Ag", "4c", 0.1208, 0.25, 0.5579]], "relaxed_in": "r²SCAN", "starting_structure": "a guess, made by putting other elements into another crystal's structure, and relaxing or resizing it with learned potentials"}, "ground_state": {"method": "r²SCAN", "program": "dft", "energy_above_hull_meV_per_atom": 0, "magnetic_order": "none"}, "notes_on_the_results": {"notes": ["By Löwdin's projections in the DFT code, Pt's d orbitals hold 9.10 electrons, and dxy + dx²−y² − (dxz + dyz)/2 − dz² is −0.03, with z along the axis of Vzz. These counts move charge from anions to cations, so they compare only between sites with like neighbours, and to about 0.03 electron. A positive imbalance makes Vzz more positive, but uneven p orbitals, which aren't counted, often outweigh it.", "The gradient at Pt is what is left of large parts that cancel.", "At La and Ag, a coarser mesh of k-points may change the gradient by up to a quarter, or by 0.04 × 10²¹ V/m² where it is small.", "The remaining notes are on the crystal's structure and ground state.", "Learned potentials relaxed some other structures of this formula and put them higher, and DFT didn't calculate them, so one may still be lower."]}, "run_times": {"this_property": ["r²SCAN single point with electric field gradients (12 atoms, 660 k-points): 2.3 min on 4 vCPUs (Intel Xeon).", "r²SCAN single point with electric field gradients on a coarser k-mesh as a check (12 atoms, 320 k-points): 21 s on 4 vCPUs (AMD EPYC).", "r²SCAN single point (12 atoms, 320 k-points): 16 s on 16 vCPUs (AMD EPYC).", "Together these used 15 vCPU-minutes."]}}